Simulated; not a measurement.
{"formula": "Ta3Se4", "space_group": "P6_3/m", "property": "band gap", "method": {"name": "HSE06, without phonons or spin–orbit coupling, but for the values that name the coupling", "program": "dft", "known_error": "In our tests HSE06 closed several narrow gaps, of up to 0.3 eV, and an optical one of 0.75 eV. A zero can also be false where the real crystal has a lower symmetry."}, "notes": ["The calculation keeps the crystal's symmetry, so it could miss a gap that needs orbitals or charges to order, or atoms to pair."], "structure": {"cell": {"a": 10.112, "c": 3.435}, "sites": [["Ta", "6h", 0.4865, 0.1038, 0.25], ["Se", "2c", "1/3", "2/3", 0.25], ["Se", "6h", 0.3415, 0.2779, 0.25]], "relaxed_in": "r²SCAN", "starting_structure": "a calculated one, made by putting other elements into a structure from the Materials Project or the Crystallography Open Database and relaxing it with the learned potential PET-OMat"}, "values": {"band_gap_eV": 0.0, "band_gap_with_spin_orbit_eV": 0.0}, "ground_state": {"method": "r²SCAN", "program": "dft", "energy_above_hull_meV_per_atom": 0, "band_gap_eV": 0.0, "band_gap_with_spin_orbit_eV": 0.0, "magnetic_order": "none"}, "notes_on_the_results": {"notes": ["When HSE06 is made self-consistent with spin–orbit coupling, there is still no gap."]}, "run_times": {"this_property": ["HSE06 single point with band energies (14 atoms, 72 k-points, bands at 4 k-points): 2.7 min on 16 vCPUs (AMD EPYC).", "HSE06 single point (14 atoms, 72 k-points): 91 s on 16 vCPUs (AMD EPYC).", "r²SCAN+SOC single point with band energies (14 atoms, 160 k-points, with a search for the band edges over many further k-points): 26 s on 16 vCPUs (AMD EPYC).", "HSE06+SOC single point (14 atoms, 72 k-points): 10 min on 32 vCPUs (AMD EPYC).", "Together these used 6.7 vCPU-hours."]}}